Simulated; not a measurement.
{"formula": "P", "space_group": "Cmce", "property": "dilute substitutional solute", "of": {"solute": "Ge"}, "method": {"name": "r²SCAN+rVV10 supercell, relaxed in a fixed cell and corrected for its strain", "program": "dft", "known_error": "In pure non-magnetic metals, plain r²SCAN missed 22 measured heats of solution by 0.13 eV on average and up to 0.5, 32 changes of volume by 0.6 Å³ and up to 3.8, with transition metals' the worst, and 18 bindings with a vacancy by 0.07 eV and up to 0.2, and all three heats at saturation were 0.3 to 0.7 eV too high."}, "notes": ["One atom of Ge took the place of one of P in a supercell of 48 atoms that repeats every 9.9 Å, and the atoms were relaxed in the fixed cell.", "No site between the atoms was calculated. Each relaxation kept its starting symmetry, so a lower form with less would have been missed. Zero-point motion and the entropy of vibrations are left out."], "caution": "Some of these results are doubtful; see the notes after them.", "values": {"replaces": "P", "heat_of_solution_from_its_element_eV": 0.61, "heat_of_solution_at_saturation_eV": 0.65, "change_of_volume_Å3_per_solute_atom": 1.8, "strongest_binding_with_a_neighbouring_vacancy_eV": null}, "structure": {"cell": {"a": 3.302, "b": 10.695, "c": 4.467}, "sites": [["P", "8f", 0, 0.0991, 0.0851]], "relaxed_in": "r²SCAN+rVV10", "starting_structure": "a measured one from the Crystallography Open Database"}, "ground_state": {"method": "r²SCAN+rVV10", "program": "dft", "energy_above_hull_meV_per_atom": 0, "magnetic_order": "none"}, "notes_on_the_results": {"notes": ["With a vacancy of P at 2.21 Å, a check fails. The electrons or holes that it frees crowd the bands of so small a supercell, which can make its energy far too high. So any figure below for the binding energy is only as calculated, and doesn't count as a value.", "Its heat of solution is 0.61 eV, counted from Ge (space group Fd-3m). At saturation the heat is 0.65 eV, with a chemical potential, counted from the element at 0 K, of −0.04 eV for Ge, in equilibrium with solid GeP from the Materials Project. The higher that is, the less dissolves.", "Relaxing moves the nearest atoms: 3 P by 0.05 Å outwards on average. By the cell's stress and the host's bulk modulus, each atom of Ge would swell the crystal by 1.8 Å³, or 9% of a mean atom's volume. No moment was put on the solute.", "Its binding energy with a vacancy of P at 2.21 Å is 0.79 eV, so they attract. There the Ge moves 0.17 Å away from the empty site. With other neighbours it is 0.40 eV for P at 2.25 Å. Each is counted from the solute and the vacancy in cells of their own, with every cell corrected for its strain.", "Only the neutral solute was calculated. The host's bands only touch or overlap slightly, so the real crystal may have a gap, and a charged solute may then cost less.", "The remaining notes are on the crystal's structure and ground state.", "The ground state's bands, in r²SCAN+rVV10, touch or overlap only slightly, and that functional can close a real gap."]}, "run_times": {"this_property": ["Choice of a supercell: 2 s on 16 vCPUs (Intel Xeon).", "r²SCAN+rVV10 single point, 3 runs (4 atoms, 1,728 k-points): 8 to 9 s each on 4 vCPUs (AMD EPYC), summing to 26 s.", "r²SCAN+rVV10 single point, 4 runs (144 k-points): from 47 s to 1.8 min (both of those: 47 atoms) on 16 vCPUs, summing to 4.8 min.", "r²SCAN+rVV10 relaxation in a fixed cell, 8 runs (16 k-points): from 14 s (48 atoms, 5 steps) to 38 s (47 atoms, 12 steps) on 16 vCPUs (AMD EPYC), summing to 3.1 min.", "Together these used 2.2 vCPU-hours.", "Its runs, timed or not, include those on the perfect crystal, but not any shared ones behind its elements' energies and its competing phases."]}}